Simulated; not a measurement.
{"formula": "InAl4Sb5", "space_group": "Imm2", "property": "Mössbauer parameters", "of": {"nucleus": "121Sb"}, "method": {"name": "r²SCAN+rVV10", "program": "dft", "known_error": "In our tests its isomer shifts missed 16 measured ones by 0.5 mm/s on average, and its quadrupole couplings missed 83 measured ones of various elements, three of them Sb's, by 10% in the median."}, "notes": ["The parameters are for atoms at rest. The coupling is eQVzz, for a tabulated quadrupole moment Q of −543 mb (Stone, IAEA, INDC(NDS)-0833, 2021). A site's number counts its element's sites in the structure's order.", "The isomer shift is against InSb, from the density at the nucleus by a straight line that is fitted to measured shifts. In our tests that line put InSb itself at +0.47 mm/s, and not at zero. How well it ranks similar crystals hasn't been tested.", "Spin–orbit coupling is left out, which can move the gradients at and beside In and Sb. In our tests it moved some heavy elements' by next to nothing, and Bi's in Bi₂Se₃ by over half.", "Where the asymmetry is near 1, the signs and Vzz's axis say little.", "The remaining notes are on the crystal's structure and ground state.", "The gap in r²SCAN+rVV10 is typically 20 to 30% too narrow, by our tests.", "With spin–orbit coupling a gap in r²SCAN+rVV10 is usually too narrow, so it needn't be nearer the real one than the gap without."], "values": {"sites": {"Sb1": {"isomer_shift_mm_per_s": 1.09, "quadrupole_coupling_mm_per_s": 1.45, "Vzz_1e21_V_per_m2": -3.32, "asymmetry": 0.05, "Vzz_axis": "along b"}, "Sb2": {"isomer_shift_mm_per_s": 1.22, "quadrupole_coupling_mm_per_s": -2.47, "Vzz_1e21_V_per_m2": 5.63, "asymmetry": 0.22, "Vzz_axis": "towards a neighbouring In"}, "Sb3": {"isomer_shift_mm_per_s": 1.39, "quadrupole_coupling_mm_per_s": -0.33, "Vzz_1e21_V_per_m2": 0.76, "asymmetry": 0.91, "Vzz_axis": "along a"}}, "mean_isomer_shift_mm_per_s": 1.26}, "structure": {"cell": {"a": 4.402, "b": 22.027, "c": 6.228}, "sites": [["In", "2a", 0, 0, 0], ["Al", "4d", 0, 0.2022, 0.0002], ["Al", "4d", 0, 0.3975, 0.9989], ["Sb", "2b", 0, 0.5, 0.2243], ["Sb", "4d", 0, 0.1053, 0.2563], ["Sb", "4d", 0, 0.3, 0.2546]], "relaxed_in": "r²SCAN+rVV10", "starting_structure": "a calculated one, made by putting other elements into a structure from the Materials Project or the Crystallography Open Database and relaxing it with the learned potential PET-OMat"}, "ground_state": {"method": "r²SCAN+rVV10", "program": "dft", "energy_above_hull_meV_per_atom": 3, "magnetic_order": "none"}, "notes_on_the_results": {"notes": ["By Löwdin's projections, Sb1's valence shell holds 1.43 s and 3.59 p electrons, of which the p orbital along the axis of Vzz holds 1.20 electrons, and the two across it 1.20 each on average; Sb2's valence shell holds 1.43 s and 3.60 p electrons, of which the p orbital along the axis of Vzz holds 1.19 electrons, and the two across it 1.21 each on average; Sb3's valence shell holds 1.42 s and 3.63 p electrons, of which the p orbital along the axis of Vzz holds 1.21 electrons, and the two across it 1.21 each on average. These counts move charge from anions to cations, so they compare only between sites with like neighbours, and to about 0.03 electron. So small an imbalance says little about the gradient. In a few test crystals an s electron was worth about −19 mm/s of shift, and a p electron +1."]}, "run_times": {"this_property": ["r²SCAN+rVV10 single point with electric field gradients (10 atoms, 120 k-points): 44 s on 4 vCPUs (Intel Xeon).", "r²SCAN+rVV10 single point (10 atoms, 120 k-points): 68 s on 4 vCPUs (Intel Xeon).", "Together these used 7.5 vCPU-minutes."]}}